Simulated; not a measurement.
{"title": "HCl breaking the Si–Si dimer bond of (*O)₂(*SiH)SiH, on Si(100)-(2×1), with one H on each dimer atom", "sort": "cleavage of a dimer bond", "process": "chemical etching, by neutral molecules or atoms in a vacuum, with no ions, light or solvent", "equation": "(*O)₂(*SiH)SiH + HCl(g) → (*O)₂SiHCl + *SiH₂", "notation": "A star marks an atom that is bound to the rest of the solid, a dot a dangling bond, and (g) one molecule or atom in the gas.", "surface": "Si(100)-(2×1), with one H on each dimer atom. An O atom was put into each of two of the reacting atom's bonds to the solid.", "molecules": ["HCl, hydrogen chloride"], "series": [{"series": "A molecule breaks one of a surface atom's bonds (the proton's relay: none; the surface: Si(100)-(2×1), with one H on each dimer atom; the site: 1; the bond: to *SiH (a dimer bond); the atom's end groups: H; the atom's bonds to the solid: 3; the O atoms in its back bonds: 2)", "what_changes": "the etchant", "here": "HCl"}, {"series": "A molecule breaks one of a surface atom's bonds (the etchant: HCl; the proton's relay: none; the surface: Si(100)-(2×1), with one H on each dimer atom; the site: 1; the atom's end groups: H; the atom's bonds to the solid: 3; the O atoms in its back bonds: 2; the kind of bond: one to the solid)", "what_changes": "the bond", "here": "to *SiH (a dimer bond)"}, {"series": "A molecule breaks one of a surface atom's bonds (the etchant: HCl; the proton's relay: none; the surface: Si(100)-(2×1), with one H on each dimer atom; the site: 1; the bond: to *SiH (a dimer bond); the atom's end groups: H; the atom's bonds to the solid: 3)", "what_changes": "the O atoms in its back bonds", "here": "2"}], "method": {"slab": "The slab was cut from the bulk crystal, with 7 atomic layers and an H-capped back. The lowest 2 layers and their H are held. For this record DFT relaxed all but the 32 held atoms of the slab's 82 (Si₅₆H₂₄O₂), in a periodic cell of 10.87 by 10.87 Å at 90° (1.18 nm²) that is 25 Å high.", "dft": "Plane-wave PAW DFT, with a cutoff of 540 eV (around which the plane waves fade out), a 2×2 mesh of k-points shifted from Γ by 0.5 and 0.5 of a step, Gaussian smearing of 0.01 eV and a dipole correction. Each gas is one molecule in a box, at the same cutoff. Structures were converged on r²SCAN+rVV10's own forces, to 0.03 eV/Å unless a doubt says otherwise, by our optimiser, in which a learned potential only chooses the next point. Each energy is then a single point with a search for lower electronic states, magnetic ones included. The values in HSE06-D3(BJ), rev-vdW-DF2, RPBE and ωB97M-V are such single points on r²SCAN+rVV10's structures, and not those methods' own minima or saddles. RPBE has no dispersion term, so can put a state that dispersion binds, as it does a large adsorbed molecule, far too high. The values on a finer k-mesh are single points on the same structures.", "search": "Paths were searched with the potential PET-MAD (PET-MAD-S 1.6, learned from r²SCAN without spin), with D3(BJ) added. From 1 choice of reacting atoms it relaxed 101 poses with the bonds half made, tried to climb from 7 of them to saddles, and drove the bonds from 10 other starts, and found 7 paths, repeats included. 3 of the lowest paths were then tried in DFT. The record gives one that runs downhill from the gas if there is one, and otherwise the lowest, preferring those without side reactions. Each saddle has a negative curvature in DFT, and was followed down on both sides. A lower path, or another reaction altogether, may exist. Any barrier between the gas and the path's start wasn't searched for in DFT. Beside those counts, a second search from 26 new starts, with another learned potential, offered DFT one further path. The lowest product was also sought by a second search, from new starts. DFT also relaxed an adsorbed form that an earlier search had met on this surface, for this step or another. That gave the adsorbed complex.", "clusters": "A value “on a cluster” is the slab's in ωB97M-V, plus the named method's less ωB97M-V's on H11ClO2Si4, which is cut from each structure around the reacting atoms, with H on its 8 cut bonds. A gas is its own cluster. Those runs are the DFT code's, all-electron and scalar-relativistic, with the functionals in x2c-TZVPPall with added diffuse functions, and with no counterpoise correction. CCSD(T) is on restricted Hartree–Fock orbitals, with a frozen core and frozen natural orbitals, in x2c-TZVPPall, and MP2 adds the step to x2c-QZVPPall with diffuse functions, without extrapolating. Whatever the cluster leaves out, such as most of a molecule's binding by dispersion, stays the hybrid's. As a test of the cut, the change from r²SCAN+rVV10 to ωB97M-V in the barrier differs by 0.01 eV between cluster and slab, or 1% of that value.", "zero_point_terms": "They are harmonic, from the vibrations of 10 atoms at and around the reacting bonds, with all the others held.", "warnings": "The optimiser's points go through the program's interface for dynamics, which can warn of a trajectory's energy whenever the search jumps to an unrelated structure. A real change of electronic state at a given structure shows against its single point, and is then listed as a doubt."}, "known_errors": ["Where 17 saddles from the same search were set against experiments, mostly for small molecules on silicon and metals, r²SCAN+rVV10's energy from the gas was off by 0.38 eV on average (70% of their mean size), and too low in 16. Against seven measured activation energies of eliminations from silanes, halodisilanes and germanes in the gas, r²SCAN+rVV10 with zero-point terms was off by 0.18 eV on average (8%), and missed our mark on the changes between like reactions (0.28 eV off, or about 100% of their mean size). On those molecules ωB97M-V (7%) and CCSD(T) (5%) met our marks. The highest step of one atom's removal didn't predict the measured activation energies of eight whole etches of Si and SiO₂, and missed our mark. Three of those, all by halogens or their atoms, had a stage for which no path to a stable product was found, and the other five were off by 0.8 eV on average (about 80%).", "In a random 44 steps with a whole barrier, a harder search from another seed moved that by a mean 0.04 eV (3%), and lowered no highest saddle by over 0.05 eV, but in two it found only a barrier 0.3 or 0.5 eV (5 or 48%) higher. Of eight with a partial or stray path, it lowered one by 1.05 eV (75% of those barriers' mean). Of 11 with no barrier, it gave a saddle in one. ", "Energies are electronic ones, extrapolated to no smearing, with no zero-point, thermal or entropy terms and no spin–orbit coupling. They hold for this slab and coverage, and the slab's size wasn't varied for this case."], "doubts": ["This is the flat monohydride, whereas a wafer that was last cleaned in HF is rougher and richer in H."], "reacting_bonds": {"mechanism_searched": "The reacting Si atom gains Cl, and the Si atom from which it parts gains H.", "site_and_mechanism": "directly", "bonds_to_form": ["Si49–Cl83", "Si52–H84"], "bonds_to_break": ["Cl83–H84", "Si49–Si52"]}, "outcome": "One saddle was found on the path.", "values": [{"quantity": "barrier", "definition": "The energy of the saddle less that of the adsorbed complex. The path itself starts 0.15 eV above the latter, and no barrier between those two was calculated.", "eV": {"r²SCAN+rVV10": 1.31, "CCSD(T) on a cluster": 1.65, "HSE06-D3(BJ)": 1.46, "rev-vdW-DF2": 1.27, "RPBE": 1.39, "ωB97M-V": 1.56, "r²SCAN+rVV10 on a finer k-mesh": 1.31}, "agreement": "The slab's 4 methods with dispersion span 0.29 eV, or 22% of r²SCAN+rVV10's value.", "zero_point_term_to_add_eV": {"r²SCAN+rVV10": -0.06}}, {"quantity": "saddle's energy from the gas", "definition": "The energy of the saddle less that of the reactants apart. It's negative where the saddle lies below the gas's level.", "eV": {"r²SCAN+rVV10": 1.03, "CCSD(T) on a cluster": 1.37, "HSE06-D3(BJ)": 1.14, "rev-vdW-DF2": 1.0, "RPBE": 1.46, "ωB97M-V": 1.29, "r²SCAN+rVV10 on a finer k-mesh": 1.03}, "agreement": "The slab's 4 methods with dispersion agree on the sign, and span 0.29 eV, or 28% of r²SCAN+rVV10's value. RPBE, without dispersion, has the same sign as r²SCAN+rVV10.", "zero_point_term_to_add_eV": {"r²SCAN+rVV10": -0.02}}, {"quantity": "reverse barrier", "definition": "The energy of the saddle less that of the path's end.", "eV": {"r²SCAN+rVV10": 2.54, "CCSD(T) on a cluster": 2.92, "HSE06-D3(BJ)": 2.58, "rev-vdW-DF2": 2.43, "RPBE": 2.49, "ωB97M-V": 2.88, "r²SCAN+rVV10 on a finer k-mesh": 2.54}, "agreement": "The slab's 4 methods with dispersion span 0.45 eV, or 18% of r²SCAN+rVV10's value.", "zero_point_term_to_add_eV": {"r²SCAN+rVV10": -0.09}}, {"quantity": "largest rise", "definition": "Each method's own largest rise from one state to a later one, between the reactants and the products, among the states that it calculated. In r²SCAN+rVV10 it's from the adsorbed complex to the saddle.", "eV": {"r²SCAN+rVV10": 1.31, "CCSD(T) on a cluster": 1.65, "HSE06-D3(BJ)": 1.46, "rev-vdW-DF2": 1.27, "RPBE": 1.46, "ωB97M-V": 1.56, "r²SCAN+rVV10 on a finer k-mesh": 1.31}, "agreement": "The slab's 4 methods with dispersion span 0.29 eV, or 22% of r²SCAN+rVV10's value.", "zero_point_term_to_add_eV": {"r²SCAN+rVV10": -0.06}}, {"quantity": "adsorption energy", "definition": "The energy of the adsorbed complex less that of the reactants apart. It's negative where the gas binds, before it reacts. Only places near the reacting sites were searched.", "eV": {"r²SCAN+rVV10": -0.27, "CCSD(T) on a cluster": -0.27, "HSE06-D3(BJ)": -0.32, "rev-vdW-DF2": -0.27, "RPBE": 0.07, "ωB97M-V": -0.28, "r²SCAN+rVV10 on a finer k-mesh": -0.27}, "agreement": "The slab's 4 methods with dispersion agree on the sign, and span 0.05 eV, or 19% of r²SCAN+rVV10's value. RPBE, without dispersion, has the opposite sign to r²SCAN+rVV10.", "zero_point_term_to_add_eV": {"r²SCAN+rVV10": 0.05}}, {"quantity": "reaction energy", "definition": "The energy of the path's end less that of the reactants apart. It's negative where the step releases energy. The product is the minimum in which this path ends, and may not be the lowest.", "eV": {"r²SCAN+rVV10": -1.51, "CCSD(T) on a cluster": -1.54, "HSE06-D3(BJ)": -1.44, "rev-vdW-DF2": -1.43, "RPBE": -1.03, "ωB97M-V": -1.6, "r²SCAN+rVV10 on a finer k-mesh": -1.51}, "agreement": "The slab's 4 methods with dispersion agree on the sign, and span 0.17 eV, or 11% of r²SCAN+rVV10's value. RPBE, without dispersion, has the same sign as r²SCAN+rVV10.", "zero_point_term_to_add_eV": {"r²SCAN+rVV10": 0.07}}], "rate_constants": {"about": "log₁₀ of rates in s⁻¹ over one saddle at one site, by harmonic transition-state theory. Each takes its method's energies, and r²SCAN+rVV10's quantum vibrations of the atoms that the zero-point terms cover, with those under 50 cm⁻¹ raised to that. The spread is that of the methods with dispersion. It isn't the whole error, since tunnelling, other paths, anharmonic motion and the other atoms' entropy are left out. None is given where a barrier is too low for the theory, or from a molecule that the method binds by under 3kT. They haven't been checked against measurements, and aren't rates of growth or etching.", "tables": [{"of": "From the gas over the saddle. It's for a free site and an ideal gas at 1 Torr, and holds while adsorbed molecules mostly desorb again. None is given where they would mostly fill the site.", "rates": [{"celsius": 25, "log10_per_second": {"r²SCAN+rVV10": -14.3, "CCSD(T) on a cluster": -20.0, "HSE06-D3(BJ)": -16.1, "rev-vdW-DF2": -13.7, "RPBE": -21.5, "ωB97M-V": -18.6}, "spread_in_decades": 6.3}, {"celsius": 250, "log10_per_second": {"r²SCAN+rVV10": -6.8, "CCSD(T) on a cluster": -10.1, "HSE06-D3(BJ)": -7.9, "rev-vdW-DF2": -6.5, "RPBE": -10.9, "ωB97M-V": -9.3}, "spread_in_decades": 3.6}, {"celsius": 600, "log10_per_second": {"r²SCAN+rVV10": -2.7, "CCSD(T) on a cluster": -4.7, "HSE06-D3(BJ)": -3.4, "rev-vdW-DF2": -2.6, "RPBE": -5.2, "ωB97M-V": -4.2}, "spread_in_decades": 2.1}]}, {"of": "From the adsorbed complex over the saddle. The molecule can desorb instead, so this doesn't rank gases by how readily they react.", "rates": [{"celsius": 25, "log10_per_second": {"r²SCAN+rVV10": -8.9, "CCSD(T) on a cluster": -14.6, "HSE06-D3(BJ)": -11.4, "rev-vdW-DF2": -8.3, "RPBE": null, "ωB97M-V": -13.2}, "spread_in_decades": 6.3}, {"celsius": 250, "log10_per_second": {"r²SCAN+rVV10": 0.2, "CCSD(T) on a cluster": -3.0, "HSE06-D3(BJ)": -1.2, "rev-vdW-DF2": 0.6, "RPBE": null, "ωB97M-V": -2.2}, "spread_in_decades": 3.6}, {"celsius": 600, "log10_per_second": {"r²SCAN+rVV10": null, "CCSD(T) on a cluster": 3.1, "HSE06-D3(BJ)": 4.2, "rev-vdW-DF2": 5.3, "RPBE": null, "ωB97M-V": 3.6}}]}, {"of": "Backwards from the path's end over the saddle.", "rates": [{"celsius": 25, "log10_per_second": {"r²SCAN+rVV10": -29.0, "CCSD(T) on a cluster": -35.3, "HSE06-D3(BJ)": -29.7, "rev-vdW-DF2": -27.0, "RPBE": -28.1, "ωB97M-V": -34.7}, "spread_in_decades": 8.3}, {"celsius": 250, "log10_per_second": {"r²SCAN+rVV10": -11.0, "CCSD(T) on a cluster": -14.6, "HSE06-D3(BJ)": -11.4, "rev-vdW-DF2": -9.8, "RPBE": -10.4, "ωB97M-V": -14.2}, "spread_in_decades": 4.8}, {"celsius": 600, "log10_per_second": {"r²SCAN+rVV10": -1.3, "CCSD(T) on a cluster": -3.5, "HSE06-D3(BJ)": -1.6, "rev-vdW-DF2": -0.7, "RPBE": -1.0, "ωB97M-V": -3.3}, "spread_in_decades": 2.8}]}]}, "notes": ["A separate search over sites and conformers found no product of this equation alone that lies more than 0.05 eV below this path's."], "states": {"about": "All of these are r²SCAN+rVV10's, unless a key names another method. An atom's number is its place in the cell, and a bonded neighbour is any atom within about 1.3 times the sum of the covalent radii, which at a saddle can be a mere contact. Energies count from the surface before the step, with any arriving gas far away. An imaginary wavenumber is from DFT's curvature along a direction that the optimiser's model gave, so its size is a lower limit. Stiff vibrations are the harmonic ones above 1300 cm⁻¹, of the atoms around the reacting bonds alone. Bader's charges are left out where their basins were doubtful, and on a slab with covalent bonds between like atoms, where their signs can mislead. Löwdin's are on another scale, and are too positive by the electrons that their orbitals miss, as their mean shows. A slab's gap and edges are those of the whole thin slab at its k-points, surface states and underside included, so they aren't the material's own. Those points omit Γ, so they can overstate even the slab's gap, and serve only to compare states. Where a molecule has no bound empty level, its LUMO is a state of its box. The dipole is the whole cell's, and is positive where its positive end is on top.", "in_order": [{"state": "the surface before the step", "is": "a minimum", "lengths_Å": {"Si49–Si52": 2.4}, "stiff_vibrations_per_cm": [2149, 2224], "bonded_neighbours_Å": {"Si49": "H73 1.48, O81 1.62, O82 1.62, Si52 2.40", "Si52": "H76 1.49, Si44 2.36, Si43 2.36, Si49 2.40"}, "loewdin_charges_e": {"Si49": 1.2, "Si52": 0.05, "mean of all atoms": 0.04}, "gap_eV": {"r²SCAN+rVV10": 1.77, "HSE06-D3(BJ)": 2.23}, "band_edges_from_the_vacuum_eV": {"r²SCAN+rVV10": {"highest_filled": -5.24, "lowest_empty": -3.47}, "HSE06-D3(BJ)": {"highest_filled": -5.51, "lowest_empty": -3.28}}, "dipole_e_Å": 0.0}, {"state": "the arriving gas", "is": "a molecule of HCl", "lengths_Å": {"Cl83–H84": 1.28}, "stiff_vibrations_per_cm": [2974], "bonded_neighbours_Å": {"Cl83": "H84 1.28", "H84": "Cl83 1.28"}, "loewdin_charges_e": {"Cl83": -0.19, "H84": 0.28, "mean of all atoms": 0.05}, "homo_lumo_gap_eV": {"r²SCAN+rVV10": 7.77, "HSE06-D3(BJ)": 8.29}}, {"state": "the adsorbed complex", "is": "a minimum off the path, the lowest that was found with the gas whole, which may lie at another site", "energy_eV": -0.27, "lengths_Å": {"Cl83–H84": 1.3, "H84–O81": 1.84, "H84–Si49": 2.82}, "stiff_vibrations_per_cm": [2154, 2232, 2651], "bonded_neighbours_Å": {"Si49": "H73 1.48, O82 1.62, O81 1.64, Si52 2.39", "O81": "Si49 1.64, Si48 1.68", "Cl83": "H84 1.30", "H84": "Cl83 1.30"}, "loewdin_charges_e": {"Si49": 1.18, "O81": -0.79, "Cl83": -0.23, "H84": 0.25, "mean of all atoms": 0.04}, "gap_eV": {"r²SCAN+rVV10": 1.78, "HSE06-D3(BJ)": 2.24}, "dipole_e_Å": -0.19}, {"state": "the path's start", "is": "a minimum", "energy_eV": -0.12, "lengths_Å": {"Si49–Cl83": 3.97, "Si52–H84": 2.95, "Cl83–H84": 1.29, "Si49–Si52": 2.4}}, {"state": "the saddle", "is": "a saddle", "energy_eV": 1.03, "lengths_Å": {"Si49–Cl83": 2.76, "Si52–H84": 1.76, "Cl83–H84": 1.74, "Si49–Si52": 2.81}, "angles_deg": {"H84–Cl83–Si49": 37, "Si52–Si49–Cl83": 74, "Cl83–H84–Si52": 146, "Si49–Si52–H84": 36}, "imaginary_wavenumber_per_cm": 690, "stiff_vibrations_per_cm": [1514, 2175, 2342], "bonded_neighbours_Å": {"Si49": "H73 1.46, H84 1.72, O82 1.60, O81 1.61, Si52 2.81", "Si52": "H76 1.49, H84 1.76, Si43 2.35, Si44 2.36, Si49 2.81", "Cl83": "none", "H84": "Si49 1.72, Si52 1.76"}, "loewdin_charges_e": {"Si49": 1.35, "Si52": 0.23, "Cl83": -0.43, "H84": 0.05, "mean of all atoms": 0.04}, "gap_eV": {"r²SCAN+rVV10": 1.77, "HSE06-D3(BJ)": 2.24}, "dipole_e_Å": -0.35}, {"state": "the path's end", "is": "a minimum", "energy_eV": -1.51, "lengths_Å": {"Si49–Cl83": 2.04, "Si52–H84": 1.48, "Cl83–H84": 2.85, "Si49–Si52": 4.44}, "stiff_vibrations_per_cm": [2160, 2226, 2283], "bonded_neighbours_Å": {"Si49": "H73 1.47, O81 1.61, O82 1.61, Cl83 2.04", "Si52": "H84 1.48, H76 1.49, Si43 2.35, Si44 2.35", "Cl83": "Si49 2.04", "H84": "Si52 1.48"}, "loewdin_charges_e": {"Si49": 1.42, "Si52": 0.28, "Cl83": -0.24, "H84": -0.05, "mean of all atoms": 0.04}, "gap_eV": {"r²SCAN+rVV10": 1.84, "HSE06-D3(BJ)": 2.29}, "dipole_e_Å": -0.08}]}, "structures": {"about": "Positions in Å of the reacting groups and the atoms that hold them, with the vacuum along +z. The minima and saddles are r²SCAN+rVV10's. The slab is periodic in its plane, so two bonded atoms may be printed a cell apart.", "the path's start": "Si43 3.99 1.42 13.76; Si44 6.73 4.17 13.75; Si49 3.44 4.72 15.73; Si52 5.07 3.10 15.03; H73 3.39 4.84 17.20; H76 5.70 2.50 16.26; O81 1.96 4.39 15.17; O82 3.70 6.19 15.10; Cl83 3.59 1.91 18.53; H84 4.58 1.96 17.71", "the saddle": "Si43 3.98 1.39 13.78; Si44 6.71 4.20 13.74; Si49 3.28 4.84 15.90; Si52 5.19 2.96 15.05; H73 3.29 5.32 17.28; H76 5.90 2.35 16.21; O81 1.86 4.63 15.17; O82 3.95 5.98 15.00; Cl83 2.84 2.57 17.42; H84 3.88 3.26 16.20", "the path's end": "Si43 4.02 1.42 13.76; Si44 6.77 4.13 13.74; Si49 2.48 5.81 15.91; Si52 5.51 2.67 15.08; H73 2.06 7.19 16.21; H76 6.48 1.71 15.70; O81 1.34 5.02 15.11; O82 3.76 5.78 14.92; Cl83 2.90 4.89 17.67; H84 4.81 3.38 16.18"}, "run_times": ["relaxations with the learned potential PET-MAD and D3(BJ) (82 atoms): 89 s on 8 vCPUs (AMD EPYC).", "r²SCAN+rVV10 relaxation, with the learned potential PET-MAD choosing the steps, 7 runs (82 to 84 atoms): 31 to 115 s each on 16 vCPUs (AMD EPYC, AMD EPYC 9755, Intel Xeon, Intel Xeon 6975P-C).", "r²SCAN+rVV10 single point, with a search for lower electronic states, 11 runs (82 to 84 atoms): 45 to 183 s each on 16 vCPUs (AMD EPYC, AMD EPYC 9755, Intel Xeon).", "search for the step's paths with the learned potential PET-MAD and D3(BJ) (84 atoms): 2,652 s on 16 vCPUs (AMD EPYC).", "starts for a second search with the learned potential PET-MAD and D3(BJ) (84 atoms): 240 s on 8 vCPUs (AMD EPYC).", "searches for saddles and their ends with a learned potential, and not DFT (84 atoms): 68 s on one shared H100.", "single points on a second search's paths with the learned potential PET-MAD and D3(BJ) (84 atoms): 31 s on 4 vCPUs (AMD EPYC).", "r²SCAN+rVV10 relaxation of a molecule in the DFT code, with the learned potential PET-MAD choosing the steps (2 atoms): 11 s on 8 vCPUs (AMD EPYC).", "r²SCAN+rVV10 single point of a molecule in the DFT code, with a search for lower electronic states, 2 runs (2 atoms): 15 to 44 s each on 8 vCPUs (AMD EPYC, Intel Xeon).", "r²SCAN+rVV10 search for saddles and their ends in the DFT code, with the learned potential PET-MAD choosing the steps (84 atoms): 872 s on 16 vCPUs (AMD EPYC 9755).", "search for the lowest product with the learned potential PET-MAD and D3(BJ) (84 atoms): 295 s on 16 vCPUs (AMD EPYC).", "first guesses at the step's saddles with the learned potential PET-MAD and D3(BJ) (84 atoms): 151 s on 16 vCPUs (Intel Xeon).", "relaxations with a learned potential, and not DFT (84 atoms): 20 s on one shared H100.", "checks of the proposed structures with the learned potential PET-MAD and D3(BJ) (84 atoms): 24 s on 8 vCPUs (AMD EPYC).", "rev-vdW-DF2 single point of a molecule in the DFT code, with a search for lower electronic states (2 atoms): 12 s on 8 vCPUs (AMD EPYC).", "RPBE single point of a molecule in the DFT code, with a search for lower electronic states (2 atoms): 6 s on 8 vCPUs (AMD EPYC).", "HSE06-D3(BJ) single point of a molecule in the DFT code, with a search for lower electronic states (2 atoms): 14 s on 8 vCPUs (AMD EPYC).", "ωB97M-V single point of a molecule in the DFT code, with a search for lower electronic states (2 atoms): 33 s on 8 vCPUs (AMD EPYC).", "rev-vdW-DF2 single point, with a search for lower electronic states (82 atoms): 90 s on 16 vCPUs (AMD EPYC 9755).", "RPBE single point, with a search for lower electronic states (82 atoms): 49 s on 16 vCPUs (Intel Xeon).", "HSE06-D3(BJ) single point, with a search for lower electronic states (82 atoms): 295 s on 16 vCPUs (Intel Xeon).", "ωB97M-V single point, with a search for lower electronic states (82 atoms): 1,841 s on 16 vCPUs (AMD EPYC 9755).", "rev-vdW-DF2 single points on 3 structures in the DFT code, with a search for lower electronic states (84 atoms): 293 s on 16 vCPUs (AMD EPYC 9755).", "RPBE single points on 3 structures in the DFT code, with a search for lower electronic states (84 atoms): 178 s on 16 vCPUs (AMD EPYC 9755).", "HSE06-D3(BJ) single points on 3 structures in the DFT code, with a search for lower electronic states (84 atoms): 44 s on one H100.", "ωB97M-V single points on 3 structures in the DFT code, with a search for lower electronic states (84 atoms): 122 s on one H100.", "r²SCAN+rVV10 single points on 3 structures in the DFT code, with a search for lower electronic states (84 atoms): 785 s on 16 vCPUs (AMD EPYC 9755).", "r²SCAN+rVV10 force constants by finite differences in the DFT code, 4 runs (82 to 84 atoms): 390 to 846 s each on 16 vCPUs (AMD EPYC, AMD EPYC 9755, Intel Xeon).", "r²SCAN+rVV10 force constants by finite differences in the DFT code (2 atoms): 27 s on 8 vCPUs (AMD EPYC).", "single points of a molecule or a capped cluster in HSE06-D3(BJ), ωB97M-V, r²SCAN+rVV10, in a triple-zeta basis, in the DFT code, 5 runs (2 to 18 atoms): 3 to 23 s each on 8 vCPUs (AMD EPYC, AMD EPYC 9755, Intel Xeon).", "CCSD(T) of a molecule or a capped cluster in a triple-zeta basis, with MP2 in a quadruple-zeta one, in the DFT code, 4 runs (16 to 18 atoms): 48 to 110 s each on 16 vCPUs (AMD EPYC 9755, Intel Xeon).", "CCSD(T) of a molecule or a capped cluster in a triple-zeta basis, with MP2 in a quadruple-zeta one, in the DFT code (2 atoms): 3 s on 8 vCPUs (AMD EPYC)."]}